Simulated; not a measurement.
{"material": "amorphous Al₆₅P₂₂K₈Ca₅ oxide", "family": "silicate glasses and oxynitrides", "design": {"base": "Al", "second": "P", "second_percent": 22, "third": "K", "third_percent": 8, "fourth": "Ca", "fourth_percent": 5, "nitrogen": 0}, "nominal_atomic_percent": {"Al": 24.86, "Ca": 1.91, "K": 3.06, "O": 61.76, "P": 8.41}, "method": "One cell of this glass, which learned potentials quenched from the melt and DFT then relaxed. One cell's values scatter about the glass's. Springs kept the hot anions from pairing. So fast a quench leaves more disorder than a real glass has, and the composition may really crystallise or unmix. VASP then calculated the cells in r²SCAN+rVV10 at one k-point, without spin. A cell counts as relaxed if no force is over 0.15 eV/Å. A learned potential proposes how the ions follow a strain or a field, and directions in which it slides are pinned. That can leave one cell's modulus a fifth too high. The moduli are Voigt's averages, an upper bound. Neighbours are counted within 1.32 times the cation's usual distance to its three nearest anions, and their means are over the cations. The mean bond length averages each kind of bond's median. The formation energy is from the elements' crystals and molecules, whose runs had their own cutoff and k-meshes, with no correction. The electrons' responses are plain r²SCAN's. The spectrum is of independent electrons on a finer mesh, with the empty bands raised by HSE06's shift. Tauc's line is fitted where α is 30,000 to 200,000 per cm, and no gap is given where it ends well below the cells' lowest transitions. The index is at 633 nm, from ε∞ in a finite field, with that spectrum's dispersion.", "check_against_measurements": {"summary": "Against measurements on dense films and bulk glasses of oxides and oxynitrides, this method's mean error, and its root-mean-square error in a change, were: density 1% low and 5% (45 cases); Young's modulus 18% low and 21% (29 cases); index 1% high and 3% (34 cases); dielectric constant κ 3% low and 37% (76 cases); Tauc gap 13% low and 23% (31 cases, and 1 with no value). Over amorphous materials of all sorts, they were 1% high and 2% for 50 bond lengths, and 1% high and 13% for 53 coordination numbers. No formation energy or thermal conductivity was compared.", "properties": {"density": {"bar": "met", "least_change_taken_as_resolved": "12%"}, "Young's modulus": {"bar": "missed, with an error in a change of 21% (23% among films), against a bar of 11% and 64% for predicting no change", "least_change_taken_as_resolved": "26%"}, "refractive index": {"bar": "missed, with an error in a change of 4.1% among films, against a bar of 3.5% and 19% for predicting no change", "least_change_taken_as_resolved": "7%"}, "dielectric constant κ": {"bar": "missed, with an error in a change of 37% (45% among films), against a bar of 15% and 90% for predicting no change", "least_change_taken_as_resolved": "57%"}, "Tauc gap": {"bar": "missed, with an error in a change of 23%, against a bar of 9% and 39% for predicting no change", "least_change_taken_as_resolved": "26%"}, "mean bond length": {"bar": "missed, with an error in a change of 2.7% among films, against a bar of 2% and 22% for predicting no change", "least_change_taken_as_resolved": "4%"}, "mean coordination number": {"bar": "missed, with an error in a change of 13% (15% among films), against a bar of 10% and 69% for predicting no change", "least_change_taken_as_resolved": "17%"}}}, "atoms_in_the_cell": {"Al": 24, "Ca": 2, "K": 3, "O": 62, "P": 9}, "density_g_per_cm3": 2.8, "youngs_modulus_gpa": 87.252, "mean_coordination": 4.842, "mean_bond_length_angstrom": 1.955, "formation_energy_ev_per_atom": -2.99, "static_dielectric_constant": 7.634, "refractive_index": 1.581, "tauc_gap_ev": 6.379, "bulk_modulus_gpa": 61.255, "shear_modulus_gpa": 34.553, "electronic_dielectric_constant": 2.467, "hse06_gap_between_levels_at_gamma_ev": 5.257, "failures": [], "structure_from_the_learned_potential": {"cubic_cell_side_angstrom": 10.879, "positions_angstrom": {"Al": [[4.592, 10.275, 8.338], [8.258, 3.625, 9.969], [0.287, 2.405, 8.271], [8.52, 1.278, 4.313], [7.509, 10.163, 0.615], [9.314, 0.147, 7.163], [2.106, 3.444, 5.403], [0.034, 3.47, 0.397], [10.4, 10.596, 9.913], [4.664, 5.348, 2.986], [5.468, 3.064, 5.525], [9.477, 1.436, 1.406], [4.97, 9.445, 0.306], [2.559, 0.58, 9.733], [4.812, 1.397, 0.991], [3.533, 2.822, 3.015], [6.468, 7.74, 9.268], [10.137, 4.967, 8.365], [1.942, 5.112, 1.367], [2.764, 1.131, 6.497], [10.379, 2.826, 5.642], [4.3, 7.501, 7.135], [0.359, 3.269, 3.17], [2.981, 3.326, 9.907]], "Ca": [[1.619, 0.185, 2.379], [7.041, 8.94, 5.741]], "K": [[0.264, 6.791, 5.129], [8.161, 6.428, 2.378], [1.729, 7.982, 9.73]], "O": [[5.874, 10.868, 0.925], [1.964, 2.565, 3.78], [4.22, 4.503, 10.548], [1.141, 10.649, 10.544], [7.728, 2.224, 8.9], [9.356, 1.309, 5.908], [9.004, 0.164, 0.107], [7.973, 1.46, 2.429], [1.692, 4.119, 10.847], [8.099, 9.285, 2.015], [3.378, 8.511, 6.047], [9.516, 9.256, 6.9], [5.927, 6.122, 3.991], [7.9, 6.659, 5.365], [3.75, 1.797, 10.527], [10.365, 0.73, 8.433], [3.244, 4.39, 2.238], [6.61, 8.891, 10.593], [2.192, 8.898, 2.615], [8.318, 10.352, 4.271], [5.706, 6.908, 6.353], [2.517, 5.045, 6.14], [3.002, 10.802, 5.169], [1.058, 5.349, 8.217], [10.098, 6.941, 7.765], [0.48, 4.117, 4.83], [9.112, 2.976, 0.55], [6.651, 4.012, 10.645], [3.818, 10.055, 10.036], [5.061, 10.269, 6.541], [5.793, 2.561, 1.888], [6.423, 4.557, 5.917], [10.124, 3.581, 7.189], [7.847, 8.015, 8.22], [10.06, 10.784, 2.559], [9.836, 2.438, 3.918], [0.318, 4.598, 1.96], [3.612, 1.258, 2.239], [1.762, 2.093, 9.178], [2.157, 6.844, 1.154], [4.22, 8.254, 1.275], [9.838, 8.432, 3.59], [9.938, 8.939, 9.336], [0.295, 2.058, 1.59], [7.612, 0.126, 7.51], [3.184, 6.531, 8.017], [10.481, 3.476, 9.528], [3.007, 0.194, 7.967], [5.103, 8.486, 8.38], [5.036, 9.38, 4.283], [3.688, 2.525, 5.922], [3.206, 4.031, 8.27], [5.876, 6.275, 9.924], [8.679, 5.177, 9.272], [5.589, 5.587, 1.433], [5.731, 0.662, 8.899], [3.535, 6.796, 3.204], [4.7, 3.749, 4.012], [6.805, 2.141, 4.309], [7.635, 4.02, 2.823], [6.187, 2.119, 6.891], [1.191, 2.105, 6.45]], "P": [[9.368, 8.218, 8.073], [6.801, 1.365, 8.048], [2.471, 5.203, 7.672], [4.111, 9.736, 5.397], [5.584, 5.069, 10.862], [6.547, 5.982, 5.379], [3.023, 7.747, 2.127], [9.145, 9.646, 3.107], [7.008, 2.699, 2.797]]}}, "structure_relaxed_by_dft": {"cubic_cell_side_angstrom": 10.785, "positions_angstrom": {"Al": [[4.535, 10.184, 8.28], [8.231, 3.614, 9.876], [0.232, 2.406, 8.182], [8.435, 1.257, 4.257], [7.462, 10.049, 0.626], [9.252, 0.129, 7.06], [2.106, 3.423, 5.334], [0.014, 3.462, 0.383], [10.302, 10.5, 9.827], [4.643, 5.299, 2.951], [5.419, 3.021, 5.49], [9.401, 1.431, 1.422], [4.943, 9.32, 0.316], [2.504, 0.57, 9.673], [4.766, 1.35, 0.962], [3.518, 2.781, 2.962], [6.447, 7.646, 9.165], [10.011, 4.987, 8.241], [1.923, 5.094, 1.329], [2.699, 1.117, 6.454], [10.257, 2.861, 5.561], [4.248, 7.431, 7.084], [0.36, 3.269, 3.119], [2.939, 3.295, 9.81]], "Ca": [[1.614, 0.19, 2.516], [6.955, 8.864, 5.705]], "K": [[0.74, 6.941, 4.957], [8.259, 6.317, 2.404], [1.688, 7.915, 9.652]], "O": [[5.842, 10.75, 0.926], [1.946, 2.525, 3.733], [4.168, 4.458, 10.465], [1.119, 10.529, 10.474], [7.692, 2.188, 8.836], [9.301, 1.299, 5.821], [8.935, 0.159, 0.123], [7.866, 1.433, 2.405], [1.644, 4.135, 10.702], [8.075, 9.162, 2.006], [3.294, 8.42, 5.998], [9.49, 9.162, 6.793], [5.907, 6.076, 3.941], [7.85, 6.603, 5.346], [3.705, 1.78, 10.425], [10.268, 0.716, 8.347], [3.217, 4.341, 2.182], [6.585, 8.772, 10.508], [2.139, 8.798, 2.738], [8.222, 10.235, 4.254], [5.637, 6.842, 6.286], [2.564, 5.014, 6.063], [2.878, 10.694, 5.113], [1.054, 5.202, 8.104], [10.057, 6.866, 7.661], [0.496, 4.125, 4.766], [9.014, 2.978, 0.601], [6.595, 3.96, 10.528], [3.783, 9.953, 9.975], [4.958, 10.202, 6.468], [5.696, 2.547, 1.868], [6.369, 4.512, 5.878], [9.956, 3.583, 7.102], [7.794, 7.945, 8.082], [9.971, 10.725, 2.594], [9.714, 2.474, 3.842], [0.3, 4.602, 1.927], [3.583, 1.2, 2.223], [1.7, 2.09, 9.105], [2.123, 6.827, 1.179], [4.17, 8.218, 1.36], [9.824, 8.367, 3.601], [9.857, 8.848, 9.232], [0.317, 2.056, 1.568], [7.554, 0.103, 7.426], [3.135, 6.472, 7.978], [10.288, 3.446, 9.443], [2.94, 0.172, 7.914], [5.076, 8.423, 8.299], [4.925, 9.3, 4.213], [3.661, 2.471, 5.869], [3.236, 3.971, 8.174], [5.788, 6.202, 9.788], [8.589, 5.217, 9.216], [5.556, 5.557, 1.403], [5.696, 0.635, 8.844], [3.479, 6.704, 3.237], [4.646, 3.725, 3.985], [6.703, 2.097, 4.283], [7.522, 3.99, 2.833], [6.136, 2.1, 6.857], [1.155, 2.119, 6.399]], "P": [[9.314, 8.137, 7.958], [6.758, 1.342, 7.994], [2.477, 5.132, 7.594], [4.014, 9.649, 5.334], [5.537, 5.017, 10.749], [6.503, 5.928, 5.333], [2.982, 7.69, 2.186], [9.087, 9.546, 3.114], [6.909, 2.671, 2.779]]}}, "run_times": ["melt and quench on the learned potential PET-MAD-S 1.6 (with VASP's single points, to correct its pressure), 6 runs (99 to 100 atoms): 3,510 to 6,638 s each on 4 vCPUs (AMD EPYC, Intel Xeon).", "r²SCAN+rVV10 relaxation in VASP, 6 runs (99 to 100 atoms): 207 to 819 s each on 16 vCPUs (AMD EPYC, Intel Xeon).", "r²SCAN response to a field in VASP, 4 runs (99 to 100 atoms): 477 to 1,092 s each on 16 vCPUs (AMD EPYC, Intel Xeon).", "r²SCAN+rVV10 force constants in VASP, 4 runs (99 to 100 atoms): 457 to 637 s each on 16 vCPUs (AMD EPYC, Intel Xeon).", "r²SCAN+rVV10 elastic constants in VASP, 6 runs (99 to 100 atoms): 624 to 2,132 s each on 16 vCPUs (AMD EPYC, Intel Xeon).", "HSE06 levels in VASP, 4 runs (99 to 100 atoms): 132 to 198 s each on 16 vCPUs (AMD EPYC, Intel Xeon).", "r²SCAN optical spectrum in VASP, 4 runs (99 to 100 atoms): 361 to 619 s each on 16 vCPUs (AMD EPYC, Intel Xeon)."]}